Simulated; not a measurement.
{"formula": "RhPdPtSb", "space_group": "P4/nmm", "property": "band gap", "method": {"name": "HSE06, without phonons or spin–orbit coupling, but for the values that name the coupling", "program": "dft", "known_error": "In our tests HSE06 closed several narrow gaps, of up to 0.3 eV, and an optical one of 0.75 eV. A zero can also be false where the real crystal has a lower symmetry."}, "values": {"band_gap_eV": 0.0, "band_gap_with_spin_orbit_eV": 0.0}, "structure": {"origin_choice": 2, "cell": {"a": 4.15, "c": 7.401}, "sites": [["Rh", "2a", 0.75, 0.25, 0], ["Pd", "2c", 0.25, 0.25, 0.2525], ["Pt", "2b", 0.75, 0.25, 0.5], ["Sb", "2c", 0.25, 0.25, 0.7674]], "relaxed_in": "r²SCAN", "starting_structure": "a calculated one from the Alexandria database"}, "ground_state": {"method": "r²SCAN", "program": "dft", "energy_above_hull_meV_per_atom": 84, "band_gap_eV": 0.0, "band_gap_with_spin_orbit_eV": 0.0, "magnetic_order": "none"}, "notes_on_the_results": {"notes": ["When HSE06 is made self-consistent with spin–orbit coupling, there is still no gap."]}, "run_times": {"this_property": ["HSE06 single point with band energies (8 atoms, 128 k-points, bands at 7 k-points): 23 s on 16 vCPUs (AMD EPYC).", "r²SCAN+SOC single point with band energies (8 atoms, 192 k-points, with a search for the band edges over many further k-points): 14 s on 16 vCPUs (AMD EPYC).", "HSE06+SOC single point with band energies (8 atoms, 128 k-points, bands at 4 k-points): 2.4 min on 32 vCPUs (AMD EPYC).", "Together these used 86 vCPU-minutes."]}}